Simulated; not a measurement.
{"formula": "Lu6WO12", "space_group": "R-3", "property": "lattice thermal conductivity", "of": {"temperature_K": 600}, "method": {"name": "the phonons' Boltzmann equation with three-phonon, four-phonon and isotope scattering, and wave-like tunnelling between branches, on forces from r²SCAN", "program": "The DFT code, phono3py 4.13 and FourPhonon 1.3, with our own scripts for the force constants", "known_error": "In our test of r²SCAN near 300 K on 7 crystals with such strongly damped phonons, it was typically a factor of 1.4 from the measured value, and mostly too low."}, "notes": ["The crystal is taken as perfectly ordered, and any mixing of its elements on one kind of site, as in a solid solution, would usually lower the conductivity, and greatly if their masses differ widely.", "The conductivity is a mean over directions, for the perfect lattice as it is at 0 K, whether or not that survives to this temperature.", "The force constants were fitted to the forces in 74 randomly displaced supercells, with Born charges found by perturbation theory with r²SCAN.", "The strongest bonds set the cubic forces' share, which says little of a loosely held atom.", "The carriers' medians are weighted by the heat that each mode carries, and that of the free path needn't be the product of the other two. These medians follow whichever modes still carry the heat, so more scattering can raise them.", "Branches are counted from the lowest at each wavevector.", "The phonons' mesh has 375 wavevectors, and a listed mode's share of the heat is that of all its equivalent wavevectors together. The modes nearest Γ also stand for the longer waves that the mesh misses, so their shares, and those of the lowest frequencies, depend on the mesh. The four-phonon rates are sampled at random, so the lifetime and share of a mode that is scattered mostly that way can be far off.", "Tunnelling between branches is in the conductivity, and is left out of the shares of the heat and of the medians.", "The grains' walls are taken to scatter every phonon. The values by axis within one grain have the bulk crystal's tunnelling.", "Wavevectors q are in the reciprocal axes of the conventional cell. After ≡ comes the shortest equivalent one.", "The values leave out spin–orbit coupling.", "The remaining notes are on the crystal's structure and ground state.", "In a wide-gap oxide of Ti, V, Nb, Ta, Mo or W, the gap in r²SCAN is typically 0 to 15% below the measured edge of absorption, by our tests.", "With spin–orbit coupling a gap in r²SCAN is usually too narrow, so it needn't be nearer the real one than the gap without."], "caution": "Some of these results are doubtful; see the notes after them.", "values": {"conductivity_W_per_m_K": 2.2, "conductivity_by_axis_W_per_m_K": {"a": 2.1, "b": 2.1, "c": 2.6}, "isotopically_pure_conductivity_W_per_m_K": 2.2, "conductivity_in_100_nm_grains_W_per_m_K": 1.9, "conductivity_by_axis_within_one_100_nm_grain_W_per_m_K": {"a": 1.7, "b": 1.7, "c": 2.1}, "frequency_below_which_heat_is_carried_in_100_nm_grains_cm-1": {"50%": 57, "90%": 326}, "percent_of_heat_by_the_lowest_three_branches_in_100_nm_grains": 64, "lattice_thermal_diffusivity_mm2_per_s": 0.74, "isochoric_heat_capacity_MJ_per_m3_K": 3.03, "heat_carriers": {"median_free_path_nm": 20, "median_speed_km_per_s": 2.5, "median_lifetime_ps": 6.5, "percent_of_heat_capacity_that_carries_half_the_heat": 0.4}, "frequency_below_which_heat_is_carried_cm-1": {"50%": 49, "90%": 228}, "percent_of_heat_by_frequency_cm-1": {"0 to 50": 51, "50 to 100": 27, "100 to 150": 9, "150 to 200": 2, "200 to 250": 2, "250 to 300": 1, "300 to 350": 1, "350 to 400": 1, "400 to 450": 1, "over 450": 4}, "percent_of_heat_by_branch": {"1": 19, "2": 33, "3": 21, "4": 2, "5": 1, "6": 1, "7 to 57": 23}, "modes_that_carry_the_most_heat": [{"branch": 2, "at": "q = (1/5, 0, 0)", "equivalent_wavevectors": 6, "frequency_cm-1": 24, "speed_km_per_s": 2.9, "lifetime_ps": 44, "percent_of_heat": 11.7}, {"branch": 3, "at": "q = (0, 1/5, 1/5)", "equivalent_wavevectors": 6, "frequency_cm-1": 57, "speed_km_per_s": 4.9, "lifetime_ps": 7.7, "percent_of_heat": 5.0}, {"branch": 3, "at": "q = (1/5, 0, 0)", "equivalent_wavevectors": 6, "frequency_cm-1": 40, "speed_km_per_s": 4.7, "lifetime_ps": 6.6, "percent_of_heat": 4.7}, {"branch": 3, "at": "q = (0, 0, 1/5)", "equivalent_wavevectors": 2, "frequency_cm-1": 40, "speed_km_per_s": 5.4, "lifetime_ps": 13, "percent_of_heat": 3.9}, {"branch": 3, "at": "q = (1/5, 0, 1/5)", "equivalent_wavevectors": 6, "frequency_cm-1": 54, "speed_km_per_s": 4.5, "lifetime_ps": 6.5, "percent_of_heat": 3.6}, {"branch": 1, "at": "q = (0, 0, 1/5)", "equivalent_wavevectors": 2, "frequency_cm-1": 21, "speed_km_per_s": 2.9, "lifetime_ps": 35, "percent_of_heat": 3.1}, {"branch": 2, "at": "q = (0, 0, 1/5)", "equivalent_wavevectors": 2, "frequency_cm-1": 21, "speed_km_per_s": 2.9, "lifetime_ps": 35, "percent_of_heat": 3.1}, {"branch": 1, "at": "q = (1/5, 0, 0)", "equivalent_wavevectors": 6, "frequency_cm-1": 20, "speed_km_per_s": 2.4, "lifetime_ps": 15, "percent_of_heat": 2.8}], "heat_capacity_weighted_anharmonic_linewidth_percent_of_frequency": 5.6, "cubic_forces_at_classical_thermal_displacements_percent_of_harmonic": 21, "four_phonon_percent_of_heat_carrying_phonons_scattering": 22, "tunnelling_percent_of_conductivity": 31}, "structure": {"cell": {"a": 9.601, "c": 9.118}, "sites": [["Lu", "18f", 0.0395, 0.2535, 0.6422], ["W", "3a", 0, 0, 0], ["O", "18f", 0.0301, 0.2209, 0.3981], ["O", "18f", 0.0338, 0.1836, 0.8852]], "relaxed_in": "r²SCAN", "starting_structure": "a calculated one from the Alexandria database"}, "ground_state": {"method": "r²SCAN", "program": "dft", "energy_above_hull_meV_per_atom": 0, "magnetic_order": "none"}, "notes_on_the_results": {"notes": ["The conductivity would be 21% higher without four-phonon scattering, and unchanged in the relaxation-time approximation.", "Our own correction for the longest sound waves, which phono3py's mesh samples poorly, gives 13% of the conductivity.", "Tunnelling isn't calculated again for the mean values without four-phonon scattering, with one isotope of each element and in grains, but is held at 0.68 W/(m K).", "By the fitted force constants, the lowest optical mode at Γ is 82 cm⁻¹, with 94% of its kinetic energy on Lu; and the lowest mode of the waves that double the cell, at q = (0, 1/2, 1) ≡ (1/2, 1/2, 0), is 48 cm⁻¹, moving the atoms mostly perpendicular to c, with 86% of its kinetic energy on Lu and 14% on O.", "At 600 K its phonons are strongly damped. Heat then also shifts their frequencies, which is left out, and can change the value by a third or more.", "A separate calculation of its harmonic spectrum, by frozen waves, found no imaginary mode at its own wavevectors."]}, "run_times": {"this_property": ["Drawing of randomly displaced supercells: 2 s on 4 vCPUs (Intel Xeon).", "r²SCAN single point, 66 runs: from 11 s (76 atoms, 4 k-points) to 45 s (95 atoms, 9 k-points) on 16 vCPUs (AMD EPYC), summing to 23 min.", "r²SCAN single point, 12 runs: from 24 s to 31 s (both of those: 57 atoms, 4 k-points) on 4 vCPUs (AMD EPYC), summing to 5.4 min.", "r²SCAN DFPT permittivity and Born charges with their ground state (19 atoms, 54 k-points, further k-points of its own for the field's response): 10 s on 16 vCPUs (AMD EPYC).", "phono3py and FourPhonon, phonon Boltzmann transport with three-phonon scattering and randomly sampled four-phonon processes, after a fit of force constants to given forces (19 atoms, 375 three-phonon q-points): 3.1 min on 16 vCPUs (Intel Xeon).", "Together these used 7.2 vCPU-hours."]}}